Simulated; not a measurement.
{"formula": "MgCd7Te8", "space_group": "F-43m", "property": "quasiparticle band gap", "method": {"name": "G₀W₀ from r²SCAN, without phonons or spin–orbit coupling, but for the values that name the coupling", "program": "dft", "known_error": "In our tests on 16 semiconductors with heavy atoms, none an oxide, G₀W₀ from r²SCAN missed the measured band gap by 0.2 eV on average without spin–orbit coupling, and by 0.13 with it."}, "notes": ["Whether the gap is direct is left open, since the calculated cell is nearly 8 copies of a smaller one, whose bands it folds together.", "For the gap with spin–orbit coupling, each band edge is moved as the coupling moves it in r²SCAN.", "The DFT code gives the quasiparticle levels, and our own scripts extrapolate them in plane waves and k-points and interpolate them onto a denser mesh of k-points."], "caution": "The crystal's structure or ground state is in some doubt; see the notes after the results.", "structure": {"cell": {"a": 13.013}, "sites": [["Mg", "4a", 0, 0, 0], ["Cd", "4b", 0.5, 0.5, 0.5], ["Cd", "24g", 0.0007, 0.25, 0.25], ["Te", "16e", 0.1236, 0.1236, 0.1236], ["Te", "16e", 0.625, 0.625, 0.625]], "relaxed_in": "r²SCAN+rVV10", "starting_structure": "an ordered model of a disordered alloy, made by putting other elements into a structure from the Materials Project or the Crystallography Open Database and relaxing it with the learned potential PET-OMat"}, "values": {"band_gap_eV": 1.99, "gap_type": null, "least_direct_gap_eV": null, "numerical_error_eV": 0.06, "quasiparticle_weight_at_valence_top": 0.78, "quasiparticle_weight_at_conduction_bottom": 0.8, "gap_between_the_same_states_in_r²SCAN_eV": 1.41, "gap_between_the_same_states_with_bare_exchange_eV": 6.7, "band_gap_with_spin_orbit_eV": 1.73}, "ground_state": {"method": "r²SCAN+rVV10", "program": "dft", "energy_above_hull_meV_per_atom": 1, "band_gap_eV": 1.37, "band_gap_with_spin_orbit_eV": 1.11, "magnetic_order": "none"}, "notes_on_the_results": {"notes": ["G₀W₀ starts from r²SCAN without rVV10, whose gap on this structure is 1.41 eV.", "On 27 k-points, with the screening and the empty bands cut off at 100 eV, G₀W₀'s gap is an unconverged 1.92 eV. Extrapolating the mesh, from 16 and 27 points, changes that by +0.02 eV. Extrapolating the basis, by runs with harder PAW files and cutoffs of up to 260 eV on a coarser mesh, and by a remainder that is fitted to higher cutoffs in small cells, changes it by +0.05 eV. The numerical error is about ±0.06 eV, mostly from the basis.", "The remaining notes are on the crystal's structure and ground state.", "The ground state's band edges weren't searched for again with spin–orbit coupling, so its gap with that may be too wide."]}, "run_times": {"this_property": ["G₀W₀@r²SCAN quasiparticle energies with their ground state, 3 runs (16 atoms): from 26 s (1 k-point, 2,791 bands, 165 eV screening cutoff) to 65 s (3×3×3 k-mesh, 1,390 bands, 100 eV screening cutoff) on 16 vCPUs (AMD EPYC), summing to 2.1 min.", "G₀W₀@r²SCAN quasiparticle energies with their ground state, 2 runs (16 atoms, 1 k-point): 21 s (1,390 bands, 100 eV screening cutoff) and 32 s (1,485 bands, 105 eV screening cutoff) on 4 vCPUs (AMD EPYC).", "G₀W₀@r²SCAN quasiparticle energies with their ground state (16 atoms, 1 k-point, 5,384 bands, 260 eV screening cutoff): 79 s on 60 vCPUs (Intel Xeon).", "r²SCAN+rVV10 single point with band energies (16 atoms, 16 k-points, bands at 4 k-points): 13 s on 4 vCPUs (AMD EPYC).", "r²SCAN single point, 2 runs (16 atoms): 9 s (16 k-points) and 15 s (4×4×4 k-mesh) on 4 vCPUs (AMD EPYC).", "r²SCAN single point with band energies, 2 runs (16 atoms, 16 k-points): 10 s (bands at 2 k-points) and 31 s (bands at 22 k-points) on 4 vCPUs (Intel Xeon 6975P-C).", "r²SCAN+SOC single point with band energies (16 atoms, 16 k-points, with a search for the band edges over many further k-points): 73 s on 16 vCPUs (Intel Xeon).", "Together these used 2.4 vCPU-hours."]}}